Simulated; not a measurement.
{"formula": "C3H2CuN7", "space_group": "P2_1/c", "property": "one free layer's structure and bands, and the energy to peel it off the crystal", "method": {"name": "r²SCAN+rVV10, with HSE06 for the gap that is marked so", "program": "dft", "known_error": "In our tests its exfoliation energies lay within the wide scatter of measurements for three crystals and 35% under the one measurement for a fourth, the gaps of 11 monolayers were on average a fifth narrower than tunnelling spectra give on a substrate (which itself narrows them), and the ionisation energies of three dichalcogenides were within 0.15 eV of the usual values on a substrate, so that with the narrow gaps their affinities came out 0.4 to 0.6 eV too large, while wide-gap BN's ionisation energy was 1.5 eV too small. Those tests were all without HSE06."}, "notes": ["The layers touch through hydrogen atoms and may be held by hydrogen bonds, which hold none of the crystals in our tests.", "X lies along the layer's a, and Y along its b.", "The layer's values leave out spin–orbit coupling.", "The shortest contact between the crystal's layers is N–H.", "The layer was relaxed with about 14 Å of vacuum between its images, keeping its symmetry, and wasn't tested for distortions or unstable vibrations. Its cell is converged to about 0.3% by its stress, with any steps made between relaxations in fixed cells.", "The space group and the ground state are the bulk crystal's, as are the sizes of the errors in the later notes, though their warnings about the method hold for the layer too.", "The remaining notes are on the crystal's structure and ground state.", "The gap in r²SCAN+rVV10 is typically 20 to 30% too narrow, by our tests."], "caution": "Some of these results are doubtful; see the notes after them.", "structure": {"free_layer": {"layer_group_in_its_standard_setting": "p2_1/b11", "cell": {"a": 6.526, "b": 9.61, "gamma": 90.0}, "columns": ["element", "x", "y", "height_Å"], "atoms": [["Cu", 0.0322, 0.3305, -0.566], ["Cu", 0.5322, 0.1695, -0.566], ["Cu", 0.4678, 0.8305, 0.566], ["Cu", 0.9678, 0.6695, 0.566], ["C", 0.0514, 0.2149, -4.477], ["C", 0.5514, 0.2851, -4.477], ["C", 0.4639, 0.3894, -2.721], ["C", 0.9639, 0.1106, -2.721], ["C", 0.3971, 0.4956, -1.784], ["C", 0.8971, 0.0044, -1.784], ["C", 0.1029, 0.9956, 1.784], ["C", 0.6029, 0.5044, 1.784], ["C", 0.0361, 0.8894, 2.721], ["C", 0.5361, 0.6106, 2.721], ["C", 0.4486, 0.7149, 4.477], ["C", 0.9486, 0.7851, 4.477], ["N", 0.0158, 0.0883, -4.021], ["N", 0.5158, 0.4117, -4.021], ["N", 0.0221, 0.3093, -3.507], ["N", 0.5221, 0.1907, -3.507], ["N", 0.4679, 0.2555, -2.363], ["N", 0.9679, 0.2445, -2.363], ["N", 0.493, 0.6155, -1.548], ["N", 0.993, 0.8845, -1.548], ["N", 0.2283, 0.4813, -1.019], ["N", 0.7283, 0.0187, -1.019], ["N", 0.3807, 0.6764, -0.605], ["N", 0.8808, 0.8236, -0.605], ["N", 0.2208, 0.598, -0.298], ["N", 0.7208, 0.902, -0.298], ["N", 0.2792, 0.098, 0.298], ["N", 0.7792, 0.402, 0.298], ["N", 0.1193, 0.1764, 0.605], ["N", 0.6192, 0.3236, 0.605], ["N", 0.2717, 0.9813, 1.019], ["N", 0.7717, 0.5187, 1.019], ["N", 0.007, 0.1155, 1.548], ["N", 0.507, 0.3845, 1.548], ["N", 0.0321, 0.7555, 2.363], ["N", 0.5321, 0.7445, 2.363], ["N", 0.4779, 0.8093, 3.507], ["N", 0.9779, 0.6907, 3.507], ["N", 0.4842, 0.5883, 4.021], ["N", 0.9842, 0.9117, 4.021], ["H", 0.0963, 0.2426, -5.48], ["H", 0.5963, 0.2574, -5.48], ["H", 0.0373, 0.4139, -3.513], ["H", 0.5373, 0.0861, -3.513], ["H", 0.4627, 0.9139, 3.513], ["H", 0.9627, 0.5861, 3.513], ["H", 0.4037, 0.7426, 5.48], ["H", 0.9037, 0.7574, 5.48]], "relaxed_in": "r²SCAN+rVV10"}, "bulk_crystal": {"cell": {"a": 8.326, "b": 9.816, "c": 6.521, "beta": 106.11}, "sites": [["Cu", "4e", 0.0905, 0.1679, 0.0682], ["C", "4e", 0.2016, 0.5002, 0.9769], ["C", "4e", 0.3241, 0.094, 0.6015], ["C", "4e", 0.4454, 0.6639, 0.6997], ["N", "4e", 0.0248, 0.5995, 0.723], ["N", "4e", 0.0581, 0.6789, 0.8938], ["N", "4e", 0.1144, 0.0154, 0.2717], ["N", "4e", 0.1701, 0.6196, 0.0547], ["N", "4e", 0.3066, 0.2289, 0.6039], ["N", "4e", 0.4567, 0.2287, 0.2294], ["N", "4e", 0.4745, 0.05, 0.7239], ["H", "4e", 0.3196, 0.6717, 0.5968], ["H", "4e", 0.4817, 0.1239, 0.2507]], "relaxed_in": "r²SCAN+rVV10", "starting_structure": "a measured one from the Crystallography Open Database"}}, "values": {"exfoliation_energy_meV_per_Å2": 54.9, "exfoliation_energy_meV_per_atom": 68, "layer_band_gap_eV": 1.99, "layer_gap_is_direct": null, "layer_least_direct_gap_eV": 1.99, "layer_least_direct_gap_at": "a point 0.7 of the way from Γ to Y", "layer_band_gap_hse06_eV": 3.23, "layer_ionisation_energy_eV": 3.48, "layer_electron_affinity_eV": 1.49, "layer_magnetic_order": "none", "layer_thickness_between_outermost_nuclei_Å": 10.96, "layer_strain_when_freed_percent": {"least": -2.1, "greatest": 0.1}, "layer_spacing_in_the_crystal_Å": 8.0, "shortest_contact_between_layers_Å": 1.74}, "ground_state": {"method": "r²SCAN+rVV10", "program": "dft", "energy_above_hull_meV_per_atom": 245, "magnetic_order": "none"}, "notes_on_the_results": {"notes": ["The layer changes its shape when it's freed, with atoms moving by up to 0.8 Å.", "The layer's gap comes out indirect, with its valence top at a point 0.7 of the way from Γ to Y and its conduction bottom at Y, but by under 0.1 eV, too little for the method to settle.", "In HSE06, by the DFT code, at the same positions and without spin–orbit coupling, the layer's gap is 3.23 eV, direct or nearly so. The crystal's gap in HSE06 is 3.64 eV."]}, "run_times": {"this_property": ["r²SCAN+rVV10 single point, 16 runs (52 atoms): from 11 s (48 k-points) to 18 s (12 k-points, cell with vacuum) on 16 vCPUs (AMD EPYC), summing to 3.8 min.", "r²SCAN+rVV10 relaxation in a fixed cell, 7 runs (52 atoms): from 30 s (48 k-points, 8 steps) to 61 s (12 k-points, cell with vacuum, 13 steps) on 16 vCPUs (AMD EPYC), summing to 5.0 min.", "r²SCAN+rVV10 single point with band energies, 2 runs (52 atoms, 12 k-points, cell with vacuum): 43 s (bands at 26 k-points) and 61 s (bands at 40 k-points) on 16 vCPUs (AMD EPYC).", "HSE06 single point with band energies, 2 runs (52 atoms, bands at 2 k-points): 38 s (24 k-points) and 46 s (4 k-points, cell with vacuum) on 32 vCPUs (AMD EPYC).", "Together these used 3.6 vCPU-hours."]}}